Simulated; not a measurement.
{"series": "S on As's site in different crystals", "what_changes": "the host, in order of its band gap", "about": "These values are gathered from the members' own records, and the series may have further members that aren't given here. A pair of members is compared in the methods that have both. The methods disagree on it if two put it in opposite orders, each by more than any stated margin, and it's otherwise too close to tell if one is within that margin. Signs are counted likewise. A percentage is null where the mean size is within the margin. Agreement between methods doesn't show that they're right.", "quantities": [{"quantity": "the donor level, at which it stops being positive, in eV below the conduction-band bottom", "methods_and_checks": ["Each member is one guest atom in a supercell at one k-point, corrected for the cell's size, and usually by a larger cell in r²SCAN, which in narrow gaps has four. With VASP its structures were searched for in PBEsol and relaxed in r²SCAN, with rVV10 where that is named. The hybrids HSE06 and DD-RSH-CAM, in our DFT code, start mainly from those and from each other's, and r²SCAN's levels are set against HSE06's band edges, so the three aren't independent. Spin–orbit coupling is left out. Where an element has several sites, members may be on different ones. A value that isn't settled is left out, and the members' own records have further doubts. On 104 measured levels r²SCAN was 14% of the gap off on average, which passed our mark. It missed on 3d metals on a site and in Ge. On 105 measured levels HSE06 was 13% of the gap off on average, which passed our mark. It missed on 3d metals on a site, on interstitials and in Ge. On 98 measured levels DD-RSH-CAM was 16% of the gap off on average, which passed our mark. It missed on 3d metals on a site, on interstitials, in Ge, on single acceptors, on interstitial hydrogen and on 3d metals. The tests of the method as it's run here weren't blind: the calculation, and our rules for which values count, were refined after results on those cases had been seen, though nothing was fitted to them. In earlier blind tests against measurement, all three passed our mark on hydrogen and missed it on single donors, and r²SCAN passed it on 3d metals and missed it on single acceptors. A level in the gap is never negative, so the tally of signs says nothing here."], "members": [{"member": "InAs (F-43m)", "note": "A hydrogen-like model gives it in each method.", "r²SCAN+rVV10": 0.0, "HSE06": 0.0, "DD-RSH-CAM": 0.0}, {"member": "In3AlAs4 (P-43m)", "note": "A hydrogen-like model gives it in each method.", "r²SCAN+rVV10": 0.01, "HSE06": 0.0, "DD-RSH-CAM": 0.0}, {"member": "GaAs (F-43m)", "note": "A hydrogen-like model gives it in each method.", "r²SCAN": 0.01, "HSE06": 0.0, "DD-RSH-CAM": 0.0}, {"member": "Al2SbAs (P-4m2)", "note": "A hydrogen-like model gives it in each method.", "r²SCAN+rVV10": 0.02, "HSE06": 0.02, "DD-RSH-CAM": 0.02}, {"member": "Ga7AlAs8 (F-43m)", "note": "A hydrogen-like model gives it in each method.", "r²SCAN": 0.01, "HSE06": 0.0, "DD-RSH-CAM": 0.0}, {"member": "Al4Sb3As (P-43m)", "note": "A hydrogen-like model gives it in each method.", "r²SCAN+rVV10": 0.02, "HSE06": 0.02, "DD-RSH-CAM": 0.02}, {"member": "Ga3AlAs4 (P-43m)", "note": "A hydrogen-like model gives it in each method.", "r²SCAN": 0.01, "HSE06": 0.0, "DD-RSH-CAM": 0.0}, {"member": "BAs (F-43m)", "r²SCAN": 0.21, "HSE06": 0.11, "DD-RSH-CAM": 0.09}, {"member": "Al8SbAs7 (F-43m)", "note": "A hydrogen-like model gives it in each method.", "r²SCAN": 0.03, "HSE06": 0.03, "DD-RSH-CAM": 0.03}, {"member": "GaAlAs2 (P-4m2)", "note": "A hydrogen-like model gives it in r²SCAN. A spread carrier makes it less sure in HSE06 and DD-RSH-CAM.", "r²SCAN": 0.02, "HSE06": 0.05, "DD-RSH-CAM": 0.19}, {"member": "AlAs (F-43m)", "note": "A hydrogen-like model gives it in r²SCAN and HSE06. It isn't settled in DD-RSH-CAM.", "r²SCAN": 0.04, "HSE06": 0.04}, {"member": "InAl3As4 (P-43m)", "note": "It is (+1/−1) in each method.", "r²SCAN": 0.07, "HSE06": 0.07, "DD-RSH-CAM": 0.12}], "agreement": {"margin": 0.05, "all methods": {"on_each_member's_sign": {"agree": 2, "disagree": 0, "too_close_to_tell": 10}, "on_each_pair's_order": {"agree": 14, "disagree": 1, "too_close_to_tell": 47}}, "DD-RSH-CAM against HSE06": {"on_each_member's_sign": {"agree": 2, "disagree": 0, "too_close_to_tell": 9}, "on_each_pair's_order": {"agree": 13, "disagree": 1, "too_close_to_tell": 41}, "mean_difference": 0.0155, "mean_absolute_difference_as_percent_of_the_mean_size": null, "mean_absolute_difference_in_changes_between_members_as_percent_of_their_mean_size": null}, "r²SCAN against HSE06": {"on_each_member's_sign": {"agree": 2, "disagree": 0, "too_close_to_tell": 6}, "on_each_pair's_order": {"agree": 9, "disagree": 0, "too_close_to_tell": 19}, "mean_difference": 0.0125, "mean_absolute_difference_as_percent_of_the_mean_size": null, "mean_absolute_difference_in_changes_between_members_as_percent_of_their_mean_size": null}, "r²SCAN+rVV10 against HSE06": {"on_each_member's_sign": {"agree": 0, "disagree": 0, "too_close_to_tell": 4}, "on_each_pair's_order": {"agree": 0, "disagree": 0, "too_close_to_tell": 6}, "mean_difference": 0.0025, "mean_absolute_difference_as_percent_of_the_mean_size": null, "mean_absolute_difference_in_changes_between_members_as_percent_of_their_mean_size": null}}}, {"quantity": "formation energy from the elements at 0 K, with the Fermi level in mid-gap, in eV", "methods_and_checks": ["The guest comes from its element at 0 K, and any atom that it replaces returns to its own, so no compound limits their chemical potentials. The Fermi level is in the middle of HSE06's gap, and each method has its own lowest charge there. The elements have r²SCAN's structures and magnetic orders in each method, but for weak moments and moves worth under 0.05 eV, and any change that r²SCAN found in a larger supercell is added in each. Unless it's noted otherwise, the r²SCAN and rev-vdW-DF2 values are VASP's, shifted by our DFT code's difference from it on single points in r²SCAN. The HSE06 value comes from the same code and supercells as its levels, with no dispersion forces. The rev-vdW-DF2 value comes from single points in VASP on r²SCAN's structures and spins, at each charge within 0.5 eV of the lowest in r²SCAN. HSE06's and rev-vdW-DF2's formation energies haven't been checked against measurements."], "members": [{"member": "InAs (F-43m)", "r²SCAN+rVV10": -0.88, "HSE06": -0.85, "rev-vdW-DF2": -0.94}, {"member": "In3AlAs4 (P-43m)", "r²SCAN+rVV10": -0.77, "HSE06": -0.74, "rev-vdW-DF2": -0.85}, {"member": "GaAs (F-43m)", "r²SCAN": -0.14, "HSE06": -0.17, "rev-vdW-DF2": -0.25}, {"member": "Al2SbAs (P-4m2)", "r²SCAN+rVV10": -0.36, "HSE06": -0.26, "rev-vdW-DF2": -0.47}, {"member": "Ga7AlAs8 (F-43m)", "r²SCAN": -0.24, "HSE06": -0.27, "rev-vdW-DF2": -0.35}, {"member": "Al4Sb3As (P-43m)", "r²SCAN+rVV10": -0.16, "HSE06": -0.05, "rev-vdW-DF2": -0.28}, {"member": "Ga3AlAs4 (P-43m)", "r²SCAN": -0.22, "HSE06": -0.24, "rev-vdW-DF2": -0.34}, {"member": "BAs (F-43m)", "r²SCAN": 1.04, "HSE06": 1.14, "rev-vdW-DF2": 0.87}, {"member": "Al8SbAs7 (F-43m)", "r²SCAN": -0.52, "HSE06": -0.45, "rev-vdW-DF2": -0.62}, {"member": "GaAlAs2 (P-4m2)", "r²SCAN": -0.35, "HSE06": -0.34, "rev-vdW-DF2": -0.46}, {"member": "AlAs (F-43m)", "r²SCAN": -0.56, "HSE06": -0.51, "rev-vdW-DF2": -0.66}, {"member": "InAl3As4 (P-43m)", "r²SCAN": -0.41, "HSE06": -0.37, "rev-vdW-DF2": -0.5}], "agreement": {"margin": 0.1, "all methods": {"on_each_member's_sign": {"agree": 11, "disagree": 0, "too_close_to_tell": 1}, "on_each_pair's_order": {"agree": 48, "disagree": 0, "too_close_to_tell": 18}}, "rev-vdW-DF2 against HSE06": {"on_each_member's_sign": {"agree": 11, "disagree": 0, "too_close_to_tell": 1}, "on_each_pair's_order": {"agree": 48, "disagree": 0, "too_close_to_tell": 18}, "mean_difference": -0.145, "mean_absolute_difference_as_percent_of_the_mean_size": 32.3, "mean_absolute_difference_in_changes_between_members_as_percent_of_their_mean_size": 14.9}, "r²SCAN against HSE06": {"on_each_member's_sign": {"agree": 8, "disagree": 0}, "on_each_pair's_order": {"agree": 19, "disagree": 0, "too_close_to_tell": 9}, "mean_difference": -0.0237, "mean_absolute_difference_as_percent_of_the_mean_size": 10.0, "mean_absolute_difference_in_changes_between_members_as_percent_of_their_mean_size": 12.3}, "r²SCAN+rVV10 against HSE06": {"on_each_member's_sign": {"agree": 3, "disagree": 0, "too_close_to_tell": 1}, "on_each_pair's_order": {"agree": 6, "disagree": 0}, "mean_difference": -0.0675, "mean_absolute_difference_as_percent_of_the_mean_size": 14.2, "mean_absolute_difference_in_changes_between_members_as_percent_of_their_mean_size": 10.8}}}]}